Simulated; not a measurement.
{"property": "how strain changes a hop's barrier", "host": "fcc Al", "formula": "Al", "defect": "an interstitial He", "symbol": "He_i", "method": "Plane-wave PAW DFT, in a supercell of 108 sites with 6×6×6 k-points, Methfessel–Paxton smearing of 0.2 eV and the defect's own symmetry, at 0 K and without vibrations, dispersion or spin–orbit coupling. The starts are the lowest form and the highest saddle of the lowest path for long-range travel that a search with elastic bands had found in r²SCAN, without strain and with an older build. PBEsol relaxed the atoms to 0.005 eV/Å without strain, and to 0.01 at each strain of the series. The saddle, to twice those forces, came from a minimum-mode search on 2×2×2 k-points that tested its curvature and order once but not its ends, and was mostly followed by relaxations across that mode and our own Newton steps along it. r²SCAN and RPBE each moved the atoms again, without strain. Each method has its own lattice and elastic constants, and its cutoff's middle is 390 eV in PBEsol, 450 eV in r²SCAN and 390 eV in RPBE. Each relaxed cell was searched for lower electronic states of that symmetry. A strained one starts from the unstrained structure and magnetic order, so another form may come lower under strain. Dipoles come from the stress less the perfect supercell's, averaged over the defect's own symmetry.", "known_error": "This kind missed its check against measurements. The main methods missed five measured migration volumes, all small and four of them in metals, by 93% of their mean size on average, and one in its sign. PBEsol came within 15% on average of ten activation volumes of diffusion in Cu, Ag, Au and Al, but those are mostly the vacancy's formation. Five interstitials' anisotropies at rest in bcc metals came within 4% on average, though four were measured only as one range. No compound or saddle's anisotropy was checked. The k-mesh suits the barrier and the migration volume, in which its error mostly cancels, but is coarse for each state's own relaxation volume and dipole. ", "definitions": "Strain and stress are positive in tension. The conventional cell's a lies along x and its b in the plane of x and y, and tensors are listed as xx, yy, zz, yz, xz and xy. The elastic dipole is minus the formation energy's slope in the strain, with the atoms' chemical potentials fixed. The relaxation volume is that energy's slope in the pressure, where 1 Å³ is 6.24 meV/GPa. It's the crystal's change of volume at a fixed number of sites. An atom's listed neighbours are only its nearest, and may leave out bonds that are over about a tenth longer. The barrier is the saddle's energy over the lowest form's, which needn't lie beside it, and leaves out the defect's formation. The migration dipole is the saddle's less the mean over the lowest form's orientations, and a positive migration volume means that pressure raises the barrier. Under biaxial strain the crystal is a film on the named plane with a free face, and under uniaxial stress a bar along the named direction with free sides, both by linear elasticity. Slopes are for the printed orientation under each equivalent plane or direction. The series takes at each sign the one that lowers the energy most, as if the defect could turn, and does so for the form and the saddle separately, so it gives the easiest copy of this hop, which needn't be enough for long-range travel. The barrier's slopes hold only while a strain splits the lowest form's orientations by less than kT.", "notes": ["Another form lay within 0.15 eV of the lowest, and could fall below it under strain.", "At a biaxial strain of -2% in PBEsol, the saddle may have changed its form, as an atom moved 0.44 Å.", "At a biaxial strain of -1% in PBEsol, the saddle may have changed its form, as an atom moved 0.36 Å.", "The series has no value for the saddle at a biaxial strain of +2%, since its run didn't finish."], "host_crystal": {"space_group": "Fm-3m", "a_b_c_Å": {"PBEsol": [4.015, 4.015, 4.015], "r²SCAN": [3.994, 3.994, 3.994], "RPBE": [4.065, 4.065, 4.065]}, "volume_per_atom_Å3": {"PBEsol": 16.18, "r²SCAN": 15.93, "RPBE": 16.8}, "bulk_modulus_GPa": {"PBEsol": 82, "r²SCAN": 92, "RPBE": 76}, "elastic_constants_in_PBEsol_GPa": {"C11": 118, "C12": 64, "C44": 36}}, "lowest_form": {"structure_in_PBEsol": {"point_group_within_0.04_Å": "m-3m", "in_words": "One He lies between the sites, with 6 Al at 2.22 Å.", "nearest_atoms_Å": ["He 0.00 0.00 0.00", "Al -2.22 0.00 0.00", "Al 0.00 2.22 0.00", "Al 0.00 0.00 2.22", "Al 0.00 0.00 -2.22", "Al 0.00 -2.22 0.00", "Al 2.22 0.00 0.00"]}, "Bader_charges_and_volumes_in_PBEsol": "He -0.28 e and 5.3 Å³", "elastic_dipole_eV": {"PBEsol": [6.8, 6.8, 6.8, 0.0, 0.0, 0.0], "r²SCAN": [7.6, 7.6, 7.6, 0.0, 0.0, 0.0], "RPBE": [7.2, 7.2, 7.2, 0.0, 0.0, 0.0]}, "relaxation_volume_Å3": {"PBEsol": 13.2, "r²SCAN": 13.3, "RPBE": 15.3}}, "saddle": {"structure_in_PBEsol": {"point_group_within_0.04_Å": "3m", "in_words": "One He lies between the sites, with 3 Al at 2.06 Å. The host's other largest moves are Al by 0.42 Å, Al by 0.42 Å and Al by 0.42 Å.", "nearest_atoms_Å": ["He 0.00 0.00 0.00", "Al 1.64 -0.89 -0.89", "Al -0.89 -0.89 1.64", "Al -0.89 1.64 -0.89"]}, "Bader_charges_and_volumes_in_PBEsol": "He -0.24 e and 5.6 Å³", "elastic_dipole_eV": {"PBEsol": [8.0, 8.0, 8.0, -1.3, -1.3, -1.3], "r²SCAN": [8.8, 8.8, 8.8, -1.5, -1.5, -1.5], "RPBE": [8.3, 8.3, 8.3, -1.4, -1.4, -1.4]}, "relaxation_volume_Å3": {"PBEsol": 15.7, "r²SCAN": 15.3, "RPBE": 17.5}}, "hop": {"largest_moves_between_its_ends": "He by (1.0, 0.9, 1.0) Å", "barrier_eV": {"PBEsol": 0.16, "r²SCAN": 0.12, "RPBE": 0.11}, "migration_dipole_eV": {"PBEsol": [1.3, 1.3, 1.3, -1.3, -1.3, -1.3], "r²SCAN": [1.2, 1.2, 1.2, -1.5, -1.5, -1.5], "RPBE": [1.1, 1.1, 1.1, -1.4, -1.4, -1.4]}, "migration_volume_Å3": {"PBEsol": 2.5, "r²SCAN": 2.1, "RPBE": 2.2}, "slopes_of_the_barrier": {"meV_per_%_of_biaxial_strain": {"(1 1 1)": {"PBEsol": -65, "r²SCAN": -67, "RPBE": -67}, "(1 -1 -1), (1 1 -1), (1 -1 1)": {"PBEsol": 2, "r²SCAN": 4, "RPBE": 7}}, "meV_per_%_of_strain_under_uniaxial_stress": {"[1 0 0], [0 1 0], [0 0 1]": {"PBEsol": -4, "r²SCAN": -4, "RPBE": -3}}}, "classical_rates_with_an_assumed_prefactor_of_1e13_per_s": {"at_400_°C": "A method's barrier is under 3 kT, so such a rate doesn't apply."}}, "agreement_of_the_methods": "Each of the defect's volumes and slopes has 3 methods. Of the 4 that aren't close to zero, they agree on every sign, and their range is a median 13% of the largest size.", "series_in_PBEsol": {"hydrostatic_pressure": {"volume_change_%": [-1.5, 0.0, 1.5], "pressure_GPa": [1.28, 0.0, -1.19], "lowest_form": {"mean_distance_from_He_to_its_6_nearest_Al_Å": [2.198, 2.216, 2.235]}, "saddle": {"mean_distance_from_He_to_its_3_nearest_Al_Å": [2.041, 2.061, 2.079]}, "barrier_eV": [0.176, 0.156, 0.138]}, "biaxial_strain_on_(1 1 1)_unless_another_is_named": {"strain_%": [-2.0, -1.0, 0.0, 1.0, 2.0], "stress_GPa": [-3.16, -1.48, 0.0, 1.28, 2.36], "volume_change_per_unit_strain": 1.12, "lowest_form": {"mean_distance_from_He_to_its_6_nearest_Al_Å": [2.196, 2.204, 2.216, 2.232, 2.249]}, "saddle": {"plane": ["(1 -1 -1)", "(1 -1 -1)", null, "(1 1 1)", null], "mean_distance_from_He_to_its_3_nearest_Al_Å": [2.061, 2.061, 2.061, 2.091, null]}, "barrier_eV": [0.052, 0.119, 0.156, 0.098, null]}, "uniaxial_stress_along_[1 0 0]_unless_another_is_named": {"strain_%": [-1.0, 0.0, 1.0], "stress_GPa": [-0.74, 0.0, 0.73], "volume_change_per_unit_strain": 0.3, "lowest_form": {"mean_distance_from_He_to_its_6_nearest_Al_Å": [2.212, 2.216, 2.219]}, "saddle": {"mean_distance_from_He_to_its_3_nearest_Al_Å": [2.057, 2.061, 2.065]}, "barrier_eV": [0.159, 0.156, 0.151]}}, "run_times": ["PBEsol relaxation and search for lower states of the perfect supercell, in the DFT code (108 atoms): 37 s on 16 vCPUs (AMD EPYC).", "PBEsol relaxation and search for lower states, in the DFT code, in which at least one calculation stopped for want of memory (109 atoms): 770 s on 16 vCPUs (Intel Xeon).", "PBEsol relaxation and search for lower states, in the DFT code (109 atoms): 513 s on 32 vCPUs (Intel Xeon).", "PBEsol relaxations and searches for lower states under strain of the perfect supercell, in the DFT code, 4 runs (108 atoms): 57 to 175 s each on 16 vCPUs (AMD EPYC).", "PBEsol relaxations and searches for lower states under strain, in the DFT code, in which at least one calculation stopped for want of memory, 3 runs (109 atoms): 221 to 240 s each on 16 vCPUs (AMD EPYC).", "PBEsol relaxations and searches for lower states under strain, in the DFT code, 3 runs (109 atoms): 298 to 1,280 s each on 32 vCPUs (AMD EPYC, AMD EPYC 9755, Intel Xeon).", "PBEsol saddle search, in the DFT code (109 atoms): 369 s on 16 vCPUs (Intel Xeon).", "PBEsol saddle search and search for lower states, in the DFT code (109 atoms): 271 s on 16 vCPUs (Intel Xeon).", "PBEsol saddle searches and searches for lower states under strain, in the DFT code (109 atoms): 574 s on 16 vCPUs (Intel Xeon).", "PBEsol saddle searches and searches for lower states under strain, in the DFT code, in which at least one calculation stopped for want of memory, 2 runs (109 atoms): 428 to 649 s each on 16 vCPUs (Intel Xeon).", "PBEsol saddle searches and searches for lower states under strain, in the DFT code, 2 runs (109 atoms): 322 to 3,827 s each on 32 vCPUs (AMD EPYC, Intel Xeon).", "r²SCAN relaxation and search for lower states of the perfect supercell, in the DFT code (108 atoms): 38 s on 16 vCPUs (AMD EPYC).", "r²SCAN relaxation and search for lower states, in the DFT code (109 atoms): 182 s on 16 vCPUs (Intel Xeon).", "r²SCAN saddle search and search for lower states, in the DFT code (109 atoms): 397 s on 16 vCPUs (AMD EPYC).", "RPBE relaxation and search for lower states of the perfect supercell, in the DFT code (108 atoms): 37 s on 16 vCPUs (AMD EPYC).", "RPBE relaxation and search for lower states, in the DFT code (109 atoms): 60 s on 16 vCPUs (AMD EPYC).", "RPBE saddle search and search for lower states, in the DFT code (109 atoms): 326 s on 16 vCPUs (Intel Xeon)."]}